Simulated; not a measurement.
{"formula": "Y5Ru2In", "space_group": "I4/mcm", "property": "orbital make-up of the electronic states", "method": {"name": "r²SCAN, with Löwdin's projections of the states", "program": "our DFT code", "known_error": "In our tests on 61 crystals, our DFT code and VASP agreed within 0.05 eV on a centre and 1 point on a share nine times in ten, but another choice of orbitals often changes a share by 10 to 60% of itself, and typically moves a centre by 0.1 eV, or by 0.3 for an early metal's d and 0.7 for a metal's p."}, "notes": ["Our DFT code projects the states on free atoms' orbitals, made orthogonal by Löwdin's method, and our own script averages over energy, so counts and shares are approximate.", "A shell's centre is the mean energy of the middle 80% of its filled states, over all its element's atoms, and its marks are the means around their 10% and 90% points. Its count includes its share of the bonds, so a formally empty shell has one too.", "Energies are from the Fermi level, and states are counted down to −12 eV, or −17 for Y 4d, In 5s and In 5p. A shell may have gaps between its marks, so its centre is a mean and needn't be a level. Weight in a distant band can pull a mark far out, and the centre too.", "Densities of states are of both spins, and are converged to about 5%, except beside narrow peaks and in dips. Those at the Fermi level are averaged over about 0.1 eV, so beside a steep edge they take in its tail.", "The rest of the states lies in shells that aren't named, such as most elements' outer s, or in no orbital, as between the atoms. Most metals' empty p shells aren't projected on, so their neighbours' counts and shares take in part of that weight.", "The d shell of Y is wide enough to take in part of the neighbours' states, so its weight in the filled states and at the Fermi level can be too high.", "These states are calculated without spin–orbit coupling, which would split In 5p."], "caution": "The crystal's structure or ground state is in some doubt; see the notes after the results.", "structure": {"cell": {"a": 7.704, "c": 13.772}, "sites": [["Y", "4c", 0, 0, 0], ["Y", "16l", 0.1615, 0.6615, 0.1321], ["Ru", "8h", 0.3604, 0.8604, 0], ["In", "4a", 0, 0, 0.25]], "relaxed_in": "r²SCAN", "starting_structure": "a calculated one from the Alexandria database"}, "values": {"filled_shells": {"Y 4d": {"electrons_per_atom": 1.9, "centre_eV": -1.85, "lower_mark_eV": -3.4, "upper_mark_eV": -0.4}, "Ru 4d": {"electrons_per_atom": 7.6, "centre_eV": -1.93, "lower_mark_eV": -2.8, "upper_mark_eV": -0.9}, "In 5s": {"electrons_per_atom": 1.2, "centre_eV": -5.79, "lower_mark_eV": -6.3, "upper_mark_eV": -3.3}, "In 5p": {"electrons_per_atom": 2.7, "centre_eV": -1.62, "lower_mark_eV": -3.3, "upper_mark_eV": -0.5}}, "states_at_the_fermi_level_per_eV_per_atom": 0.67, "mean_states_per_eV_per_atom_in_ranges_from_the_fermi_level": {"−1.5 to 0 eV": 0.91, "−0.3 to 0 eV": 0.57, "0 to 0.3 eV": 0.8, "0 to 1.5 eV": 1.02}, "shares_at_the_fermi_level_percent": {"Y 4d": 61, "Ru 4d": 15, "In 5p": 8, "the rest": 17}, "states_at_the_fermi_level_per_eV_per_atom_of_its_element": {"Y 4d": 0.66, "Ru 4d": 0.39, "In 5s": 0.023, "In 5p": 0.41}}, "ground_state": {"method": "r²SCAN", "program": "our DFT code", "energy_above_hull_meV_per_atom": 2, "magnetic_order": "ferromagnetic", "kind_of_order_is_decided_in_this_method": false}, "notes_on_the_results": {"notes": ["Within 1.5 eV of the Fermi level the density of states, per eV and atom and averaged over about 0.1 eV, is highest (1.39) at +1.35 eV. Within 1.5 eV of the Fermi level it is lowest (0.37) at −0.45 eV.", "The remaining notes are on the crystal's structure and ground state.", "DFT often gives a metal weak moments that the real one lacks, so this one's may not be real."]}, "run_times": {"this_property": ["Our DFT code, r²SCAN single point with density of states (16 atoms, 6×6×6 k-mesh, 10×10×10 k-mesh for the density of states, spin-polarised): 2.0 min on 16 vCPUs (AMD EPYC)."]}}